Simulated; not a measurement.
{"film": "amorphous In–Ga oxide (In:Ga = 3:1)", "defect": "one added H", "method": "Plane-wave PAW DFT in VASP 6.6.1, with the potentials In_d, Ga_d_GW, Zn, O and H, at 450 eV, in a periodic amorphous cell of about 72 metal atoms, made self-consistent at the one k-point (¼, ¼, ¼). Each run begins with a rough one in PBEsol, which in a charged cell gives a BRMIX warning, as it starts from neutral atoms. Every run is a single point at a structure that r²SCAN relaxed in our DFT code, in a cell that a learned potential had quenched. A defect's structure is a minimum from a search about one site. It needn't be the lowest there, nor its charge the stable one. The cell has one defect for about 100 O, and a uniform background cancels any charge. Its O are matched to the perfect film's by the least movement, which also names any vacant site, and a distance from the defect is from the nearest of that site and its H. r²SCAN and LAK are meta-GGAs, and HSE06 is a screened hybrid. A shift is a core electron's binding energy, as XPS sees it, less its element's mean in the perfect cell. An initial-state shift has no hole, and is that of the depth of r²SCAN's 1s level, for the metals too. A shift with the hole comes from the cost in total energy of taking an electron from one atom's O 1s, In 3d, Ga 2p or Zn 2p shell and out of the cell, while the valence electrons relax, without spin, and the atoms and the other core electrons are held. That cost less the 1s level's depth is set against its mean over eight O, or two atoms of that metal, drawn at random from the perfect cell, and the difference is added to the initial-state shift. A defect's cell is aligned with the perfect one on the levels of the half of the atoms that lie furthest from the defect. The atoms described are any hydroxyl's O, the nearest metal to any H on metal and, where electrons are trapped, the nearby metal or pair of metals whose spheres gain most s electrons in r²SCAN. Beside an H, those must also match the metals that hold the electrons in our DFT code. If that leaves no O or no metal, the most changed one is added, which is that within 4 Å whose 1s level the defect moves most, up or down. In, Ga and Zn count as bonded to O within 2.65, 2.35 and 2.5 Å, and to H within 2.45, 2.2 and 2.25, and H to O within 1.3.", "film's_making": "The film is modelled by 8 cubic, periodic and stoichiometric cells of 180 atoms, with no surface and no hydrogen of their own. A learned potential cooled each from a melt, at 10 K/ps from 1,900 to 700 K, at no pressure. r²SCAN relaxed the cells to zero pressure, though a cube keeps a shear stress of about 1 GPa, and aged them: it put a vacancy (neutral, and +2) or a proton at each O, or a hydride beside each metal atom, relaxed, undid that and relaxed again, and kept any form that was over 0.04 eV lower with no O–O or metal–metal bond. A wider search can still find lower ones. A sputtered or ALD film isn't made so, and its structure may differ.", "known_errors": "An initial-state shift can have the wrong sign beside a defect: in our first 450 or so defects, r²SCAN's hole added 0.4 to 1.0 eV at a hydroxyl, and took 0.3 to 1.0 eV from a metal with trapped electrons, 0.2 ± 0.1 from a hydride's metal and 0.1 ± 0.2 from an O beside a vacancy. Beside a charged defect that was alone, with no free carriers, the shifts would be roughly 0.2 eV higher for each positive charge and lower for each negative one, which can be 100% of them, and that isn't added. The few drawn atoms leave the zero of the shifts with a hole unsure by about 0.04 eV, or 8% of a shift of 0.5 eV. In five defects' cells, a cutoff of 600 eV or four k-points moved r²SCAN's shifts by at most 0.01 eV, or 2% of their mean size. Between gases, such shifts were within about 5% of those of PySCF with all electrons, though each metal had only two or three gases. No larger cell was tried, and no second code has repeated a film.", "lab_check": "Against hydroxyls' measured O 1s shifts in eight crystalline hydroxides and oxyhydroxides, r²SCAN's were 14% (0.16 eV) off on average, mostly too small, which passes our bar of 25%. LAK's and HSE06's were 12% off. In amorphous InGaZnO₄, ZnGa₂O₄ and ZnAl₂O₄, seven separations of O 1s from a metal's line, less the same in that metal's own oxide, were 92% (0.23 eV) off in r²SCAN, which misses that bar, though the sources themselves scatter by 0.1 to 0.3 eV. The shifts of metal–metal bonds in GaSe and InSe had the right sign and were 33% too small, but are too few for a test. No shift at a vacancy or a hydride was checked.", "series": "XPS shifts: added H atoms in amorphous In–Ga oxide (In:Ga = 3:1)", "cell": {"name": "cell 8, site 176", "atoms_with_no_defect": "In54 Ga18 O108", "side_Å": 13.25, "film's_density_g/cm³": 6.51}, "charge": "−1", "hydrogen_is": "a hydroxyl", "atoms_within_4_Å_of_the_defect_or_described_below,_by_their_numbers_in_this_cell,_xyz_in_Å": "H 180: 0.00 0.00 0.00; O 99: 0.53 -0.79 0.24; O 164: -1.10 1.11 -0.93; In 40: -0.20 -2.32 -1.07; In 14: 0.86 -0.46 2.43; O 146: -1.21 0.09 2.32; In 5: 0.47 0.90 -2.46; In 31: -2.06 1.40 0.97; O 176: 1.92 1.32 1.69; O 150: -0.75 -0.86 -2.76; O 151: 1.58 2.30 -1.12; O 147: 2.26 -0.21 -2.05; In 8: 3.00 0.90 -0.30; O 141: -0.43 2.96 1.45; O 119: -2.38 -2.15 -0.90; In 21: -2.79 -0.25 -1.95; Ga 66: 0.95 3.43 0.19; O 73: 1.37 -3.35 0.18; O 114: -3.78 0.36 -0.06; O 155: -1.10 -3.56 1.00; Ga 58: -2.74 -2.58 0.99", "about_this_form": ["A wider search in r²SCAN has since found a lower form at this site and charge.", "Its H is bonded as at charge +1, and metals nearby trap the two further electrons. Except in Ga-rich films with no In, such forms nearly always lie over their site's form at +1 in HSE06, even with the Fermi level at the conduction edge.", "The film doesn't go back once this defect is undone, so its changes include a lasting rearrangement."], "atoms": [{"line": "O 1s of atom 99", "is": "a hydroxyl's O", "neighbours_(and_how_many_O_each_metal_has)": "In at 2.14 Å (6 O), In at 2.24 Å (6 O); H at 0.982 Å", "from_the_defect_Å": 0.98, "in_the_perfect_film": "In at 2.07 Å (6 O), In at 2.09 Å (6 O), Ga at 2.17 Å (5 O), In at 2.51 Å (7 O)", "moved_from_there_Å": 2.87, "initial-state_shift_in_r²SCAN_eV": 0.47, "of_which_the_change_from_the_perfect_film_eV": 0.93, "shift_with_the_hole_eV": {"r²SCAN": 1.06, "LAK": 1.22, "HSE06": 1.05}}, {"line": "Ga 2p of atom 58", "is": "a metal with a share of the trapped electrons", "neighbours": "O at 1.90, 1.91 and 1.98 Å; nearest metal Ga at 2.70 Å", "from_the_defect_Å": 3.89, "in_the_perfect_film": "O at 1.82, 1.84, 1.85 and 1.86 Å; nearest metal In at 3.08 Å", "moved_from_there_Å": 0.41, "s_electrons_gained_in_r²SCAN": 0.12, "initial-state_shift_in_r²SCAN_eV": 0.31, "of_which_the_change_from_the_perfect_film_eV": 0.44, "shift_with_the_hole_eV": {"r²SCAN": -0.39, "LAK": -0.4, "HSE06": -0.42}}], "other_atoms_within_4_Å": {"columns": "the atom (and its neighbours), its distance from the defect in Å, its initial-state shift in r²SCAN, and the change in that from the perfect film, in eV", "rows": ["O 164 (In4) 1.82 -0.31 0.08", "In 40 (6 O, was 5 O) 2.56 0.30 0.17", "In 14 (6 O) 2.61 0.05 0.20", "O 146 (In2Ga, was InGa2) 2.62 -0.29 -0.35", "In 5 (6 O) 2.66 0.24 0.19", "In 31 (6 O) 2.68 -0.14 0.05", "O 176 (In4) 2.88 -0.36 0.06", "O 150 (In4) 2.98 0.35 0.06", "O 151 (In3Ga) 3.00 0.25 0.08", "O 147 (In3, was In4) 3.06 -0.27 -0.54", "In 8 (6 O) 3.15 0.02 0.04", "O 141 (In3Ga) 3.33 0.68 0.29", "O 119 (In3Ga, was In2Ga) 3.33 0.30 0.24", "In 21 (6 O) 3.41 0.45 0.08", "Ga 66 (4 O) 3.56 0.36 0.19", "O 73 (In4) 3.62 -0.19 -0.32", "O 114 (In4) 3.80 -0.21 0.23", "O 155 (In3Ga, was In2Ga) 3.86 0.37 -0.03"]}, "initial-state_shifts_in_r²SCAN_of_the_cell's_107_O_other_than_a_hydroxyl's": {"mean_change_from_the_perfect_film_of_the_11_within_4_Å_eV": -0.02, "greatest_eV": {"here": 0.68, "at_the_same_sites_in_the_perfect_film": 0.66}, "number_over_+0.8_eV": {"here": 0, "at_the_same_sites_in_the_perfect_film": 0}}, "rough_addition_to_the_shifts_beside_the_defect_if_it_were_alone,_with_no_background_or_free_carriers,_as_a_point_charge_in_the_film's_calculated_static_permittivity_eV": -0.17, "mean_seconds_for_one_hole_on_16_vCPUs,_with_the_last_two_starting_from_r²SCAN's_orbitals": {"the start in PBEsol": 251, "r²SCAN": 392, "LAK": 558, "HSE06": 2409}, "run_times": ["r²SCAN ground state, with core levels and field gradients, in VASP, 2 runs (180 to 181 atoms): 496 to 810 s each on 16 vCPUs (AMD EPYC).", "single points with a core hole in r²SCAN, then LAK, then HSE06, in VASP, 2 runs (181 atoms): 3,264 to 3,959 s each on 16 vCPUs (Intel Xeon).", "LAK ground state, with core levels and field gradients, in VASP (181 atoms): 965 s on 16 vCPUs (AMD EPYC).", "HSE06 ground state, with core levels and field gradients, in VASP (181 atoms): 2,618 s on 16 vCPUs (AMD EPYC)."]}